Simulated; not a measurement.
{"formula": "LaCrTeO6", "space_group": "P-31c", "property": "phonon spectrum", "method": {"name": "harmonic phonons by finite displacements in r²SCAN+U", "program": "The DFT code for the forces and phonopy 4.13 for the interpolation, with our own scripts for the force constants and sums", "known_error": "In our tests of r²SCAN on magnetic insulators, mostly with a U, the highest optical frequency at Γ, without any longitudinal shift, was typically 1% from the measured one and at worst 35% (17 crystals), and the entropy, which lacks the spins' part, up to 22% too low (4)."}, "notes": ["The force constants are from frozen waves at 6 distinct wavevectors, on a superlattice that is at least 10 Å across. One 10.5 Å across wasn't run, since it might have passed our limits on one calculation's memory, time or number of runs.", "Its magnetic state has less symmetry than its space group, as has any distortion that comes with it, which can split modes, and where it makes two kinds of one named point, the softer is listed.", "The LO–TO splitting is from Born charges and ε∞ found by perturbation theory with PBEsol+U, on the crystal as relaxed in PBEsol+U, with a U of 2.8 eV on Cr, so the longitudinal modes and the highest frequency are less sure than the rest.", "The sums over the modes are given whether or not the crystal survives to each temperature, and leave out anharmonicity, thermal expansion and the spins' part.", "An instability between the calculated wavevectors could be missed, as could a weak one to a uniform strain.", "The Debye temperature is that of a Debye spectrum with the same mean frequency, and can lie far from the usual one, which rests on the sound waves.", "The dispersion's lines are in the reciprocal axes of the conventional cell, and run from Γ up to the wave that doubles the primitive cell. A point with * is interpolated, which is least sure for the lowest branches, and can make a real mode imaginary. At ζ = 0 the longitudinal modes have their shift for that direction. The moments make some equivalent directions unlike. Each line is only one of those, and its indices don't say which.", "The values leave out spin–orbit coupling.", "The remaining notes are on the crystal's structure and ground state.", "In our tests on oxides, the gap in r²SCAN with a U missed measured ones by 0.5 eV on average, and was about as often too wide as too narrow.", "r²SCAN+U can choose the wrong magnetic order, or give one to a crystal that really has none."], "structure": {"cell": {"a": 5.173, "c": 10.422}, "sites": [["La", "2b", 0, 0, 0], ["Cr", "2c", "1/3", "2/3", 0.25], ["Te", "2d", "2/3", "1/3", 0.25], ["O", "12i", 0.0089, 0.3757, 0.6462]], "relaxed_in": "r²SCAN+U (U = 1 eV on Cr)", "starting_structure": "a calculated one from the Materials Project"}, "values": {"has_imaginary_modes": false, "highest_frequency_cm-1": 730, "optical_frequencies_at_gamma_cm-1": [86, 86, 95, 95, 122, 122, 129, 134, 187, 208, 208, 219, 220, 234, 234, 270, 298, 316, 323, 324, 335, 335, 341, 371, 371, 375, 376, 459, 459, 468, 469, 493, 494, 498, 499, 530, 553, 563, 563, 581, 581, 590, 593, 604, 652, 652, 663, 664, 705, 706, 728], "frequencies_at_zone_boundary_cm-1": {"M": [39, 68, 76, 97, 100, 109, 120, 123, 136, 140, 156, 172, 195, 200, 239, 245, 245, 250, 281, 287, 290, 293, 297, 301, 314, 316, 372, 378, 381, 382, 481, 485, 486, 488, 491, 502, 510, 514, 526, 527, 577, 588, 605, 605, 617, 618, 620, 623, 654, 656, 695, 695, 702, 706], "A": [50, 50, 50, 50, 85, 85, 114, 114, 114, 114, 183, 183, 221, 221, 221, 221, 223, 223, 293, 293, 330, 330, 330, 330, 333, 333, 373, 373, 374, 374, 463, 463, 464, 464, 496, 496, 497, 497, 555, 555, 571, 571, 571, 571, 592, 592, 658, 658, 658, 658, 705, 705, 728, 728], "L": [70, 70, 87, 87, 93, 93, 120, 120, 139, 139, 165, 165, 198, 198, 239, 239, 252, 252, 283, 283, 292, 292, 298, 298, 316, 316, 377, 377, 380, 380, 483, 483, 487, 487, 497, 497, 514, 514, 525, 525, 584, 584, 604, 604, 614, 614, 620, 620, 659, 659, 695, 695, 704, 704]}, "dispersion_cm-1": {"(ζ, 0, 0)": {"ζ = 0": [0, 0, 0, 86, 86, 95, 95, 122, 129, 134, 152, 187, 208, 210, 219, 220, 234, 234, 270, 298, 316, 324, 335, 335, 337, 341, 371, 372, 375, 376, 459, 468, 469, 484, 494, 498, 499, 530, 546, 553, 563, 581, 581, 590, 593, 604, 607, 652, 663, 664, 702, 705, 706, 728], "ζ = 1/4*": [44, 65, 73, 95, 100, 109, 110, 123, 127, 133, 151, 174, 191, 199, 218, 231, 238, 241, 275, 293, 298, 315, 322, 329, 331, 340, 363, 372, 375, 379, 470, 476, 479, 489, 493, 495, 512, 520, 536, 538, 578, 581, 590, 604, 604, 608, 615, 637, 659, 661, 699, 700, 706, 712], "ζ = 1/2": [39, 68, 76, 97, 100, 109, 120, 123, 136, 140, 156, 172, 195, 200, 239, 245, 245, 250, 281, 287, 290, 293, 297, 301, 314, 316, 372, 378, 381, 382, 481, 485, 486, 488, 491, 502, 510, 514, 526, 527, 577, 588, 605, 605, 617, 618, 620, 623, 654, 656, 695, 695, 702, 706]}, "(ζ, ζ, 0)": {"ζ = 0": [0, 0, 0, 86, 86, 95, 95, 122, 129, 134, 152, 187, 208, 210, 219, 220, 234, 234, 270, 298, 316, 324, 335, 335, 337, 341, 371, 372, 375, 376, 459, 468, 469, 484, 494, 498, 499, 530, 546, 553, 563, 581, 581, 590, 593, 604, 607, 652, 663, 664, 702, 705, 706, 728], "ζ = 1/3*": [83, 83, 91, 91, 114, 120, 120, 128, 138, 138, 147, 156, 207, 211, 211, 213, 257, 257, 265, 266, 285, 286, 322, 330, 336, 336, 350, 350, 381, 388, 478, 478, 482, 487, 499, 502, 502, 511, 530, 530, 590, 596, 596, 606, 606, 612, 623, 623, 659, 659, 695, 695, 699, 703], "ζ = 1/2": [39, 68, 76, 97, 100, 109, 120, 123, 136, 140, 156, 172, 195, 200, 239, 245, 245, 250, 281, 287, 290, 293, 297, 301, 314, 316, 372, 378, 381, 382, 481, 485, 486, 488, 491, 502, 510, 514, 526, 527, 577, 588, 605, 605, 617, 618, 620, 623, 654, 656, 695, 695, 702, 706]}, "(0, 0, ζ)": {"ζ = 0": [0, 0, 0, 86, 86, 95, 95, 122, 122, 129, 171, 187, 208, 208, 220, 224, 234, 234, 298, 298, 316, 323, 324, 335, 335, 341, 371, 371, 375, 376, 459, 459, 468, 469, 493, 494, 498, 499, 553, 555, 563, 563, 581, 581, 590, 593, 652, 652, 663, 664, 705, 706, 718, 728], "ζ = 1/4*": [26, 26, 45, 72, 72, 105, 105, 116, 120, 120, 175, 188, 212, 212, 221, 224, 230, 230, 294, 296, 323, 325, 326, 333, 334, 339, 372, 372, 375, 375, 460, 460, 467, 467, 494, 495, 498, 498, 554, 555, 565, 565, 578, 578, 590, 593, 654, 654, 662, 662, 705, 706, 722, 730], "ζ = 1/2": [50, 50, 50, 50, 85, 85, 114, 114, 114, 114, 183, 183, 221, 221, 221, 221, 223, 223, 293, 293, 330, 330, 330, 330, 333, 333, 373, 373, 374, 374, 463, 463, 464, 464, 496, 496, 497, 497, 555, 555, 571, 571, 571, 571, 592, 592, 658, 658, 658, 658, 705, 705, 728, 728]}}, "density_of_states": {"bin_width_cm-1": 40, "percent_of_modes": [0, 4, 9, 6, 6, 6, 5, 8, 6, 7, 0, 3, 11, 4, 6, 8, 4, 7, 0]}, "mean_frequency_cm-1": 381, "mean_frequency_by_element_cm-1": {"La": 119, "Cr": 327, "Te": 259, "O": 454}, "debye_temperature_of_the_mean_frequency_K": 731, "widest_gap_cm-1": 66, "branch_groups": [{"branches": 30, "range_cm-1": [0, 393], "kinetic_energy_percent": {"O": 48, "La": 20, "Te": 17, "Cr": 15}}, {"branches": 10, "range_cm-1": [459, 555], "kinetic_energy_percent": {"O": 86, "Cr": 11}}, {"branches": 14, "range_cm-1": [563, 730], "kinetic_energy_percent": {"O": 93}}], "zero_point_energy_meV_per_atom": 70.9, "vibrational_free_energy_meV_per_atom": {"50 K": 71, "100 K": 69, "200 K": 61, "298 K": 45, "600 K": -37, "1000 K": -202}, "vibrational_entropy_J_per_K_mol_atoms": {"50 K": 1.3, "100 K": 4.7, "200 K": 11.9, "298 K": 18.4, "600 K": 33.1, "1000 K": 45.2}, "isochoric_heat_capacity_J_per_K_mol_atoms": {"50 K": 2.9, "100 K": 7.1, "200 K": 14.2, "298 K": 18.4, "600 K": 22.9, "1000 K": 24.2}, "isochoric_specific_heat_at_298_K_J_per_g_K": 0.4, "mean_on_site_force_constant_N_per_m": {"La": 149, "Cr": 390, "Te": 740, "O": 225}, "rms_displacement_along_one_axis_at_298_K_Å": {"La": 0.077, "Cr": 0.064, "Te": 0.059, "O": 0.085}, "rms_displacement_along_one_axis_at_0_K_Å": {"La": 0.035, "Cr": 0.037, "Te": 0.029, "O": 0.056}, "rms_displacement_by_axis_at_298_K_Å": {"La": {"c": 0.064, "perpendicular to c": 0.083}, "Cr": {"c": 0.073, "perpendicular to c": 0.06}, "Te": {"c": 0.065, "perpendicular to c": 0.056}, "O": {"c": 0.088, "perpendicular to c": 0.083}}}, "ground_state": {"method": "r²SCAN+U", "program": "dft", "energy_above_hull_meV_per_atom": 0, "magnetic_order": "antiferromagnetic"}, "notes_on_the_results": {"notes": ["The optical frequencies at Γ are without the shift of the longitudinal modes, which takes none above the highest.", "The zone's boundary is listed only where a wave doubles the cell. The softest mode there has 55% of its kinetic energy on La, 20% on Te and 18% on O, and moves the atoms mostly perpendicular to c. La moves furthest.", "The forces are those of its calculated antiferromagnetic order at 0 K."]}, "run_times": {"this_property": ["r²SCAN+U single point, 134 runs (spin-polarised): from 22 s (36 atoms, 32 k-points) to 82 s (72 atoms, 16 k-points) on 16 vCPUs (AMD EPYC), summing to 1.9 h.", "PBEsol+U single point (36 atoms, 24 k-points, spin-polarised): 22 s on 4 vCPUs (AMD EPYC).", "PBEsol+U single point (36 atoms, 90 k-points, spin-polarised): 29 s on 16 vCPUs (AMD EPYC).", "PBEsol+U relaxation (36 atoms, 24 k-points, spin-polarised, 6 steps): 24 s on 16 vCPUs (AMD EPYC).", "PBEsol+U single point with band energies, 3 runs (36 atoms, 90 k-points, spin-polarised): from 21 s (bands at 10 k-points) to 62 s (bands at 75 k-points) on 16 vCPUs (AMD EPYC), summing to 1.9 min.", "PBEsol+U DFPT permittivity and Born charges with their ground state (36 atoms, 45 k-points, 96-point k-mesh for the field's response in a reduced basis, spin-polarised): 7.3 min on 32 vCPUs (AMD EPYC).", "phonopy, phonon spectrum and thermal properties from given force constants (18 atoms): 15 s on 4 vCPUs (Intel Xeon).", "phonopy, phonon density of states from given force constants (18 atoms): 8 s on 4 vCPUs (Intel Xeon).", "phonopy, phonon dispersion from given force constants (18 atoms): 3 s on 4 vCPUs (Intel Xeon).", "Together these used 35 vCPU-hours."]}}